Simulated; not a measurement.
{"formula": "SnBi3", "space_group": "R-3m", "property": "electric field gradients and quadrupole couplings", "method": {"name": "r²SCAN+rVV10", "program": "dft", "known_error": "In our tests on 74 crystals, 83 quadrupole couplings of various elements lay typically 10% from the measured ones, and within 25% four times in five, though small ones can be far off."}, "notes": ["The gradients are for atoms at rest. Vzz is the tensor's principal value of largest size. A coupling is the size of eQVzz/h, for the isotope's tabulated quadrupole moment Q (Stone, IAEA, INDC(NDS)-0833, 2021, and for Bi arXiv:2503.19488). The gradients are calculated with harder PAW data than usual, which can change the gradients at elements other than Bi by about a tenth.", "Spin–orbit coupling is left out, which can move the gradients at and beside Sn and Bi. In our tests it moved some heavy elements' by next to nothing, and Bi's in Bi₂Se₃ by over half."], "caution": "Some of these results are doubtful; see the notes after them.", "structure": {"cell": {"a": 8.876, "c": 11.759}, "sites": [["Sn", "6c", 0, 0, 0.2369], ["Bi", "18h", 0.1655, 0.8345, 0.5701]], "relaxed_in": "r²SCAN+rVV10", "starting_structure": "a guess, made by putting other elements into another crystal's structure, and relaxing or resizing it with learned potentials"}, "values": {"sites": {"Sn": {"Vzz_1e21_V_per_m2": 2.56, "asymmetry": 0.0}, "Bi": {"Vzz_1e21_V_per_m2": -14.1, "asymmetry": 0.04, "Vzz_axis": "towards a neighbouring Sn", "isotope": "209Bi", "quadrupole_coupling_size_MHz": 144, "highest_NQR_line_MHz": 24.0}}}, "ground_state": {"method": "r²SCAN+rVV10", "program": "dft", "energy_above_hull_meV_per_atom": 62, "magnetic_order": "none"}, "notes_on_the_results": {"notes": ["Among the atoms of Bi, Vzz lies along 3 different directions.", "By Löwdin's projections, Bi's p orbital along the axis of Vzz holds 1.09 electrons, and the two across it 1.02 each on average. These counts move charge from anions to cations, so they compare only between sites with like neighbours, and to about 0.03 electron. In our tests an imbalance of under 0.2 electron followed the gradient poorly.", "At Sn, a coarser mesh of k-points may change the gradient by up to a quarter, or by 0.04 × 10²¹ V/m² where it is small.", "The remaining notes are on the crystal's structure and ground state.", "Spin–orbit coupling takes the ground state's density of states at the Fermi level from 0.37 to 0.47 per eV per atom."]}, "run_times": {"this_property": ["r²SCAN+rVV10 single point with electric field gradients, 2 runs (8 atoms, 800 eV cutoff): 29 s (686 k-points) and 44 s (1,600 k-points) on 16 vCPUs (AMD EPYC).", "r²SCAN+rVV10 single point (8 atoms, 500 k-points): 11 s on 16 vCPUs (AMD EPYC).", "Together these used 22 vCPU-minutes."]}}